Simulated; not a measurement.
{"formula": "C12H18S6", "space_group": "R-3", "property": "effective masses", "method": {"name": "r²SCAN+rVV10 without spin–orbit coupling or phonons, as the bare bands' conductivity masses, averaged over each edge's carriers at 300 K", "program": "The DFT code and BoltzTraP2 26.3.1"}, "notes": ["A carrier's mass is the harmonic mean over directions.", "The distance to the next band is the least at one k-point, among the states within 0.1 eV of the edge.", "Coordinates of k are in the reciprocal axes of the conventional cell.", "The remaining notes are on the crystal's structure and ground state.", "In a crystal of molecules, the gap in r²SCAN+rVV10 was typically 35 to 45% narrower than by G₀W₀ in our tests."], "structure": {"cell": {"a": 15.929, "c": 5.1}, "sites": [["C", "18f", 0.0186, 0.0959, 0.0006], ["C", "18f", 0.0391, 0.1986, 0.9975], ["H", "18f", 0.0152, 0.7923, 0.8966], ["H", "18f", 0.0983, 0.2176, 0.555], ["H", "18f", 0.0844, 0.5271, 0.749], ["S", "18f", 0.0353, 0.2411, 0.6651]], "relaxed_in": "r²SCAN+rVV10", "starting_structure": "a measured one from the Crystallography Open Database"}, "values": {"electron_mass_mₑ": 6.3, "electron_masses_by_direction_mₑ": {"in the ab plane": 6.8, "along c": 5.4}, "electron_density_of_states_mass_mₑ": 12, "effective_density_of_conduction_states_at_300_K_per_cm3": 9.9e+20, "conduction_bottom_at": "zone-boundary point k = (0.5, 0, 0.5)", "distance_to_the_next_conduction_band_eV": 0.0, "hole_mass_mₑ": 6.5, "hole_masses_by_direction_mₑ": {"in the ab plane": 5.4, "along c": 10}, "hole_density_of_states_mass_mₑ": 12, "effective_density_of_valence_states_at_300_K_per_cm3": 1.1e+21, "valence_top_at": "zone-boundary point k = (0.5, 0, 0.5)", "distance_to_the_next_valence_band_eV": 0.0}, "ground_state": {"method": "r²SCAN+rVV10", "program": "dft", "energy_above_hull_meV_per_atom": 102, "magnetic_order": "none"}, "notes_on_the_results": {"on_the_method": {"known_error": "We have no test on crystals of molecules or on bands as narrow as its electrons' and holes', whose masses depend strongly on the functional, and whose real carriers often hop as small polarons."}}, "run_times": {"this_property": ["r²SCAN+rVV10 single point with band energies, 6 runs (36 atoms, 32 k-points): from 5 s (bands at 1 k-point) to 21 s (bands at 320 k-points) on 16 vCPUs, summing to 77 s.", "BoltzTraP2, band interpolation and Boltzmann transport (36 atoms, 6 bands, 485 irreducible k-points): 4 s on 4 vCPUs (AMD EPYC).", "Together these used 21 vCPU-minutes."]}}